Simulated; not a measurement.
{"formula": "La6SbTe3S2", "space_group": "C2/m", "property": "Bader charges", "method": {"name": "r²SCAN+rVV10, with Bader's analysis of the density", "program": "our DFT code", "known_error": "In our tests on over 100 crystals, our DFT code's and VASP's mean charges of an element differed by 0.01 e in the median, and by about 0.3 e at most, in perchlorates, where our DFT code's match a calculation with all the electrons."}, "notes": ["A Bader charge is not an oxidation state: in a salt it's usually smaller, and in an alloy it also counts how the atoms share the space.", "Our own script averages the atoms' charges, and gives any maximum of the density on a bond between two like atoms of a non-metal or metalloid to those atoms.", "Electrons between the atoms, as in an electride, count as an atom's unless the density has a maximum there.", "The values leave out spin–orbit coupling."], "structure": {"cell": {"a": 7.627, "b": 13.201, "c": 7.815, "beta": 109}, "sites": [["La", "4i", 0.2768, 0, 0.7818], ["La", "8j", 0.2487, 0.1747, 0.2227], ["Sb", "2a", 0, 0, 0], ["Te", "2d", 0, 0.5, 0.5], ["Te", "4h", 0, 0.1606, 0.5], ["S", "4g", 0, 0.3322, 0]], "relaxed_in": "r²SCAN+rVV10", "starting_structure": "a calculated one from the Alexandria database"}, "values": {"mean_charges_e": {"La": 1.52, "Sb": -1.76, "Te": -1.38, "S": -1.62}, "mean_basin_volumes_Å3": {"La": 24.2, "Sb": 41.2, "Te": 42.1, "S": 29.7}}, "ground_state": {"method": "r²SCAN+rVV10", "program": "our DFT code", "energy_above_hull_meV_per_atom": 33, "magnetic_order": "none"}, "run_times": {"this_property": ["Our DFT code, r²SCAN+rVV10 single point with Bader charges (12 atoms, 256 k-points): 29 s on 16 vCPUs (AMD EPYC)."]}}